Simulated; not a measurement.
{"formula": "Na2AgSbCl6", "space_group": "R3", "property": "orbital make-up of the electronic states", "method": {"name": "r²SCAN+rVV10, with Löwdin's projections of the states", "program": "our DFT code", "known_error": "In our tests on 61 crystals, our DFT code and VASP agreed within 0.05 eV on a centre and 1 point on a share nine times in ten, but another choice of orbitals often changes a share by 10 to 60% of itself, and typically moves a centre by 0.1 eV, or by 0.3 for an early metal's d and 0.7 for a metal's p."}, "notes": ["Our DFT code projects the states on free atoms' orbitals, made orthogonal by Löwdin's method, and our own script averages over energy, so counts and shares are approximate.", "A shell's centre is the mean energy of the middle 80% of its filled states, over all its element's atoms, and its marks are the means around their 10% and 90% points. Its count includes its share of the bonds, so a formally empty shell has one too.", "Energies are from the valence-band top, and states are counted down to −12 eV, or −17 for Sb 5s, Sb 5p and Cl 3p. A shell may have gaps between its marks, so its centre is a mean and needn't be a level. Weight in a distant band can pull a mark far out, and the centre too.", "The shares of the highest filled and the lowest empty state are means over any states that are degenerate with them. Those within 0.3 eV can differ, since a flatter band nearby can outweigh that state.", "The rest of the states lies in shells that aren't named, such as most elements' outer s, or in no orbital, as between the atoms. Most metals' empty p shells aren't projected on, so their neighbours' counts and shares take in part of that weight.", "These states are calculated without spin–orbit coupling, which would split Sb 5p.", "The remaining notes are on the crystal's structure and ground state.", "r²SCAN+rVV10 puts Cu's and Ag's filled d levels too high, so such a compound's gap is typically 1 to 2 eV too narrow, and can close."], "structure": {"cell": {"a": 6.873, "c": 18.449}, "sites": [["Na", "3a", 0, 0, 0], ["Na", "3a", 0, 0, 0.4921], ["Ag", "3a", 0, 0, 0.1974], ["Sb", "3a", 0, 0, 0.6895], ["Cl", "9b", 0.0351, 0.3463, 0.7656], ["Cl", "9b", 0.0346, 0.6746, 0.2658]], "relaxed_in": "r²SCAN+rVV10", "starting_structure": "a calculated one from the Alexandria database"}, "values": {"filled_shells": {"Ag 4d": {"electrons_per_atom": 9.9, "centre_eV": -2.07, "lower_mark_eV": -3.6, "upper_mark_eV": -0.8}, "Sb 5s": {"electrons_per_atom": 2.0, "centre_eV": -7.59, "lower_mark_eV": -12.1, "upper_mark_eV": -0.6}, "Sb 5p": {"electrons_per_atom": 1.9, "centre_eV": null, "lower_mark_eV": null, "upper_mark_eV": -3.0}, "Cl 3p": {"electrons_per_atom": 5.6, "centre_eV": -2.89, "lower_mark_eV": -4.5, "upper_mark_eV": -1.4}}, "shares_within_0.3_eV_of_the_valence_band_top_percent": {"Cl 3p": 58, "Ag 4d": 26, "Sb 5s": 13, "Sb 5p": 1, "the rest": 1}, "shares_within_0.3_eV_of_the_conduction_band_bottom_percent": {"Sb 5p": 52, "Cl 3p": 18, "the rest": 29}, "shares_of_the_highest_filled_state_percent": {"Cl 3p": 58, "Ag 4d": 27, "Sb 5s": 13, "the rest": 1}, "shares_of_the_lowest_empty_state_percent": {"Sb 5p": 51, "Cl 3p": 16, "the rest": 33}}, "ground_state": {"method": "r²SCAN+rVV10", "program": "our DFT code", "energy_above_hull_meV_per_atom": 30, "magnetic_order": "none"}, "notes_on_the_results": {"notes": ["Part of Sb 5p lies far down, among the s bands, which pull its lower mark down to −15.1 eV, and can pull its centre too, which comes out at −5.73 eV, so neither is given as a value."]}, "run_times": {"this_property": ["Our DFT code, r²SCAN+rVV10 single point with density of states (10 atoms, 5×5×5 k-mesh, 10×10×10 k-mesh for the density of states): 41 s on 16 vCPUs (Intel Xeon)."]}}